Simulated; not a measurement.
{"formula": "RhGeTe4", "space_group": "C2/m", "property": "relaxed structure and formation energy", "method": {"name": "r²SCAN+rVV10", "program": "dft", "known_error": "On layered crystals in our tests, it missed measured formation enthalpies by 0.08 eV per atom and volumes by 1.9% on average. Its competing phases and elements may have used one too. Put on one zero, their energies agreed within 0.13 meV per atom in nine of ten, but about one magnetic run in fifty ended in another state."}, "notes": ["A learned potential took the relaxation's first steps, and DFT finished it. No distortion of lower symmetry was looked for, except any that an order of spins or orbitals brings, so the crystal may be unstable against one.", "The values with spin–orbit coupling rest on a further run, with no atom moved. All the others leave it out.", "The hull is built from a list of measured and predicted phases of these elements, in the same method. Most of those were relaxed by a learned potential and then loosely by DFT, which in a few left the potential's cell as it was.", "In our tests the cohesive energies of 22 transition metals missed by 0.4 eV per atom on average, and a compound carries its elements' errors in proportion.", "The states at the Fermi level are averaged over about 0.1 eV.", "A label such as Te1 counts that element's sites, in the structure's order.", "The formation energy is relative to fcc Rh, diamond Ge and trigonal Te.", "Our list of phases has no other structure of this formula, so none was compared."], "values": {"formation_energy_eV_per_atom": -0.242, "energy_above_hull_meV_per_atom": 32, "cohesive_energy_eV_per_atom": 3.56, "band_gap_eV": 0.0, "states_at_fermi_level_per_eV_per_atom": 0.44, "unenhanced_sommerfeld_coefficient_mJ_per_K2_per_mol_of_atoms": 1.04, "density_g_per_cm3": 7.43, "volume_Å3_per_atom": 25.54, "magnetic_order": "none", "formation_energy_with_spin_orbit_eV_per_atom": -0.243, "band_gap_with_spin_orbit_eV": 0.0, "states_at_fermi_level_with_spin_orbit_per_eV_per_atom": 0.41, "dimensions_of_bonding": 2, "is_polar": false, "nearest_neighbours_Å": {"Rh–Te": 2.65, "Ge–Te": 2.77}, "neighbours": {"Rh": "6 Te (2 at 2.65 and 4 at 2.67 Å) [RhTe₆ octahedron, angles 82 to 98°]", "Ge": "6 Te (2 at 2.77 and 4 at 2.82 Å) [GeTe₆ octahedron, angles 83 to 97°]", "Te1": "1 Rh at 2.65 Å and 2 Ge at 2.82 Å", "Te2": "2 Rh at 2.67 Å and 1 Ge at 2.77 Å"}, "shortest_distances_of_other_pairs_Å": {"Rh–Ge": 4.0}, "lowest_mixture_of_other_formulas": [{"formula": "Rh3Te8", "space_group": "R-3", "share_of_atoms": 0.611, "formation_energy_eV_per_atom": -0.411, "structure_is_from": "the Materials Project"}, {"formula": "GeTe", "space_group": "R-3m", "share_of_atoms": 0.333, "formation_energy_eV_per_atom": -0.069, "structure_is_from": "Alexandria"}, {"formula": "Te", "share_of_atoms": 0.056}], "energy_above_that_mixture_meV_per_atom": 32}, "structure": {"cell": {"a": 13.031, "b": 4.027, "c": 6.912, "beta": 122.34}, "sites": [["Rh", "2a", 0, 0, 0], ["Ge", "2d", 0, 0.5, 0.5], ["Te", "4i", 0.1373, 0, 0.4536], ["Te", "4i", 0.3734, 0, 0.0258]], "relaxed_in": "r²SCAN+rVV10", "before_relaxation": {"source": "a calculated one from the Alexandria database", "space_group": "C2/m", "cell": {"a": 13.037, "b": 4.081, "c": 7.001, "beta": 122.46}, "sites": [["Rh", "2a", 0, 0, 0], ["Ge", "2d", 0, 0.5, 0.5], ["Te", "4i", 0.1386, 0, 0.4525], ["Te", "4i", 0.3727, 0, 0.0248]]}}, "notes_on_the_results": {"notes": ["Through its 6 Te, Rh shares edges with 2 Rh and 4 Ge. Through its 6 Te, Ge shares edges with 4 Rh and 2 Ge.", "The strongest bonds, judged by their lengths, form layers, and the shortest contact between those is Te–Te at 3.33 Å.", "The relaxed crystal is itself among the listed phases, one from Alexandria.", "No lower state came from starting with parallel spins."]}, "run_times": {"relaxation_and_ground_state": ["The learned potential PET-MAD, first guess at the structure, which DFT may not use (6 atoms): 13 s on 4 vCPUs (AMD EPYC).", "r²SCAN+rVV10 single point, 2 runs (6 atoms): 7 s (225 k-points, light settings) and 10 s (72 k-points, spin-polarised) on 4 vCPUs (AMD EPYC).", "r²SCAN+rVV10 single point, 2 runs (6 atoms, 225 k-points, spin-polarised, light settings): 6 to 7 s each on 16 vCPUs (AMD EPYC).", "r²SCAN+rVV10 relaxation, 2 runs (6 atoms): 15 s (270 k-points, 7 steps) and 24 s (576 k-points, 6 steps) on 16 vCPUs (AMD EPYC).", "r²SCAN+rVV10 single point with band energies (6 atoms, 288 k-points, bands at 372 k-points): 15 s on 16 vCPUs (AMD EPYC).", "r²SCAN+rVV10 single point with density of states (6 atoms, 135 k-points, 1,080-point k-mesh for the density of states): 10 s on 16 vCPUs (AMD EPYC).", "r²SCAN+rVV10+SOC single point with density of states (6 atoms, 135 k-points, 1,080-point k-mesh for the density of states): 24 s on 16 vCPUs (AMD EPYC).", "Together these used 29 vCPU-minutes."]}}